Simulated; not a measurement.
{"formula": "Mg2TiSiN4", "space_group": "Pmn2_1", "property": "band gap", "method": {"name": "HSE06, without phonons or spin–orbit coupling, but for the values that name the coupling", "program": "dft", "known_error": "In our tests on crystals other than halides to which it gave 4 to 6 eV, HSE06 missed 14 measured band gaps by 0.4 eV on average, nearly always too narrow, and 28 edges of absorption by as much, either way."}, "notes": ["HSE06's band edges were sought on its k-mesh, at points where the ground state's bands lie at or near their edges, and where its own levels pointed to a narrower gap. So a place that symmetry doesn't fix is usually taken from those bands, and is only rough.", "Coordinates of k are in the reciprocal axes of the conventional cell."], "structure": {"cell": {"a": 6.384, "b": 5.692, "c": 5.049}, "sites": [["Mg", "4b", 0.2486, 0.1701, 0], ["Ti", "2a", 0, 0.3459, 0.4935], ["Si", "2a", 0, 0.6657, 0.9881], ["N", "2a", 0, 0.3798, 0.1181], ["N", "2a", 0, 0.6489, 0.6422], ["N", "4b", 0.2336, 0.8111, 0.0807]], "relaxed_in": "r²SCAN", "starting_structure": "a calculated one from the Alexandria database"}, "values": {"band_gap_eV": 4.01, "gap_type": "indirect", "valence_top_at": "zone-boundary point k = (0, 0, 0.5)", "conduction_bottom_at": "zone-boundary point k = (0, 0.5, 0)", "least_direct_gap_eV": 4.31, "least_direct_gap_at": "near k = (0, 0.4, 0)", "band_gap_with_spin_orbit_eV": 4.01}, "ground_state": {"method": "r²SCAN", "program": "dft", "energy_above_hull_meV_per_atom": 94, "band_gap_eV": 3.1, "magnetic_order": "none"}, "notes_on_the_results": {"notes": ["Spin–orbit coupling doesn't change the gap in r²SCAN on this structure, and so is taken not to change HSE06's."]}, "run_times": {"this_property": ["HSE06 single point with band energies (16 atoms, 36 k-points, bands at 9 k-points): 18 s on 16 vCPUs (AMD EPYC).", "r²SCAN+SOC single point with band energies (16 atoms, 48 k-points, with a search for the band edges over many further k-points): 30 s on 16 vCPUs (AMD EPYC).", "Together these used 13 vCPU-minutes.", "Of these, the runs added for a study of the band edges with spin–orbit coupling (methods run: r²SCAN+SOC) used 8.0 vCPU-minutes.", "A calculation may also rest on runs that weren't added for it."]}}